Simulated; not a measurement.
{"formula": "RbNa4Cu3F12", "space_group": "Im-3", "property": "magnetic ordering temperature, exchange couplings and magnons", "method": {"name": "r²SCAN linear response, with a classical Monte Carlo", "program": "The DFT code and UppASD 6.0.2", "known_error": "Our tests had too few crystals with such spins to give its error, but a weak ferromagnet's temperature can be over ten times too high."}, "notes": ["These values belong to the calculated collinear order, which may well not be the real one, and another order would have others.", "The spins are turned slightly, with all the electrons free to relax, and the energy is mapped on E = −Σ J e·e over pairs of unit vectors, so a positive J favours parallel spins.", "The response is on a k-mesh of 343 points, with 212 empty bands and a smearing of 0.1 eV.", "The Curie–Weiss temperature is much rougher than an ordering temperature, and can have the wrong sign where couplings compete.", "The remaining notes are on the crystal's structure and ground state.", "Without a U, r²SCAN can turn an insulating oxide or halide with moments into a metal.", "r²SCAN can give a metal moments that are too large, or that the real one lacks, and can choose the wrong order."], "caution": "Some of these results are doubtful; see the notes after them.", "values": {"curie_temperature_K": null}, "structure": {"cell": {"a": 8.071}, "sites": [["Rb", "2a", 0, 0, 0], ["Na", "8c", 0.25, 0.25, 0.25], ["Cu", "6b", 0, 0.5, 0.5], ["F", "24g", 0, 0.1585, 0.3362]], "relaxed_in": "r²SCAN", "starting_structure": "a calculated one from the Alexandria database"}, "ground_state": {"method": "r²SCAN", "program": "dft", "energy_above_hull_meV_per_atom": 45, "magnetic_order": "ferromagnetic", "kind_of_order_is_decided_in_this_method": false}, "notes_on_the_results": {"notes": ["This response gave KCuF₃ over four times its measured temperature, so for a fluoride with spins on Cu none of the figures below is given as a value.", "An oxide or a halide without a gap is often a false metal, whose couplings can be far from the real crystal's.", "In this calculation it is a metal. Its spins are Cu 0.66 μB, with what they induce around them.", "The chief couplings in meV, each with the first atom's number of such neighbours: Cu–Cu 0.00 (4 at 4.04 Å), +0.01 (6 at 8.07 Å).", "All of one atom's couplings add up to: Cu +0.06 meV. The model fades them out between 7 and 14 Å, and each sum is of the faded ones, though the chief couplings are given whole.", "Cooled in UppASD, the model ends in a spiral or canted state, 0.01 meV per spin below this order. That gain is 21.0% of the cooled state's energy. In that state the Cu–Cu pairs at 4.04 Å that are parallel in this order have a mean cosine of −0.50, and the Cu–Cu pairs at 5.71 Å that are parallel in this order have a mean cosine of −0.50.", "In a classical Monte Carlo (UppASD) the cooled state orders at 0.23 K, against 0.31 K in mean field. That state isn't the collinear order that was calculated. Couplings from small turns may not hold so far from the calculated order, so they suggest only that turning some spins would lower it. Moments this small change their size as they turn, which the model leaves out, so the temperatures may be wrong by a factor of two or more. The Curie–Weiss temperature is +0.24 K.", "The remaining notes are on the crystal's structure and ground state.", "The magnetic order is undecided, since the lowest states are too close to rank with confidence.", "The ground state's Fermi level lies less than 0.1 eV above a gap of about 0.8 eV, with 2 electrons between them for every 20 atoms, and less than 0.1 eV below a gap of about 1.7 eV, with 1 hole between them for every 20 atoms. A functional without exact exchange, or a high symmetry, can spread out a carrier that the real crystal traps."]}, "run_times": {"this_property": ["r²SCAN single point (20 atoms, 4×4×4 k-mesh, spin-polarised, light settings): 10 s on 4 vCPUs (Intel Xeon).", "r²SCAN single point with exchange couplings (20 atoms, 7×7×7 k-mesh, spin-polarised): 17 min on 16 vCPUs (Intel Xeon).", "UppASD, classical Heisenberg Monte Carlo temperature scan with the model's ground state (3 spins and 207 couplings per cell, supercells of some thousands of spins): 31 s on 16 vCPUs (AMD EPYC).", "Together these used 4.6 vCPU-hours."]}}